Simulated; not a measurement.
{"title": "The residual resistivity of CuAl2 (θ phase) with Mg on sites of Al, 11.9 for each 100 of all its sites, which is 18% of its Al sites", "composition, at.%": {"Cu": 33.3, "Al": 54.8, "Mg": 11.9}, "the perfect crystal": "CuAl2 (θ phase), I4/mcm (140)", "series": ["The residual resistivity of CuAl2 (θ phase) with Mg on sites of Al", "The residual resistivity of CuAl2 (θ phase) with defects, about 12 for each 100 of all the crystal's sites", "The residual resistivity of aluminides with Mg on sites of Al, about 12 for each 100 of all the crystal's sites"], "method": "The Kubo–Greenwood formula, summed by our own script on the levels and velocities of plane-wave PAW DFT in VASP 6.6.1, in r²SCAN, PBEsol and LDA, all on structures that PBEsol relaxed at 400 eV on 2×2×2 k-points. Each method has one self-consistent run on each cell, on 8 other inequivalent k-points, at 400 eV, with a Gaussian smearing of 0.1 eV and the PBE PAW datasets Mg, Al and Cu. The runs have no spin, and no moments were tried. A periodic cell conducts perfectly by itself, so each one's conductivity, as a mean over directions, was summed with an added scattering rate η of 0.1 to 0.5 eV (a Lorentzian's half width), and fitted to 1/(ρ + aη) + cη. The result is the cells' mean ρ, and the extrapolation is our own. The atoms are at rest, so it leaves out phonons, as well as grain boundaries, surfaces, spin–orbit coupling and localisation beyond the cell.", "structures found by": "Three supercells of different shapes each had 70 Cu and 140 Al sites. In each, 25 random Al atoms were replaced by Mg. Each cell was shaken and relaxed on the learned potential PET-MAD, and PBEsol then relaxed its atoms and its cell. The disorder is frozen in, and wasn't annealed. We didn't calculate whether the crystal would hold so much, or would hold it in this form, so a real film may instead have other defects, clusters or a second phase.", "our tests": "We compared about 680 of our results with about 3 defects for each 100 sites, in PBEsol, with the dilute limit by another method and program, which they needn't match exactly. In hosts with ample carriers, about 530 defects with no spin gave a median of 0.99 times that limit, with four fifths between 0.78 and 1.22 times, and all between 0.3 and 2.5. Another 70 weak scatterers, whose limit is under 5 µΩ·cm, gave 0.8 to 2.3 times, and 34 that were run with spin 0.2 to 1.9. In semimetals and other hosts with few carriers, 46 gave 0.1 to 3.3 times. That leaves out the cases that we call unresolved and ten whose guests lay in another place, and no larger amount was compared. The functionals share these errors, so their spread is no bound on them.", "lab check": "This method narrowly passed its lab check on crystals. r²SCAN (or PBEsol, for three with moments) was off by a factor of 1.32 on average, where our limit for passing is 1.35, against the measured residual resistivities of 21 crystals with 2 to 26% of vacancies or solutes. It gave 0.6 to 1.3 times the measured value, but 3.5 times for one nitride whose perfect crystal is unstable. It put in the right order all ten pairs that differ only in amount, and whose measured values differ by over 20%. None had interstitials or exchanged atoms, and none was of NiAl, TiN, Ru, Mo, Rh or Ir.", "results": {"r²SCAN": {"the residual resistivity, in µΩ·cm": 21.3, "the same from each cell alone, µΩ·cm": [21.9, 24.3, 17.6], "the same from η of 0.2 to 0.6 eV, µΩ·cm": 22.5, "the same for the perfect crystal, which should give zero, µΩ·cm": 0.8, "states at the Fermi level, per eV and atom": 0.33, "the perfect crystal's states there": 0.29}, "PBEsol": {"the residual resistivity, in µΩ·cm": 19.8, "the same from each cell alone, µΩ·cm": [20.7, 22.4, 16.3], "the same from η of 0.2 to 0.6 eV, µΩ·cm": 20.8, "the same for the perfect crystal, which should give zero, µΩ·cm": 0.7, "states at the Fermi level, per eV and atom": 0.35, "the perfect crystal's states there": 0.31}, "LDA": {"the residual resistivity, in µΩ·cm": 19.4, "the same from each cell alone, µΩ·cm": [20.4, 21.9, 16.1], "the same from η of 0.2 to 0.6 eV, µΩ·cm": 20.3, "the same for the perfect crystal, which should give zero, µΩ·cm": 0.7, "states at the Fermi level, per eV and atom": 0.35, "the perfect crystal's states there": 0.31}}, "the methods' range, as % of their mean": 9, "the resistivity over the number of defects for each 100 of all the sites, µΩ·cm": {"r²SCAN": 1.8, "PBEsol": 1.7, "LDA": 1.6}, "each element's rough share of the states at the Fermi level within the atoms' spheres, in r²SCAN, %": {"Cu": 56, "Al": 39, "Mg": 5}, "the relaxed cells, in PBEsol": {"density, g/cm³": 4.33, "the perfect crystal's density, g/cm³": 4.49, "swelling over the perfect crystal with as many sites, % by volume (unsure by 0.5 points or more)": 3.0, "the largest principal strain of any cell against the perfect crystal, at equal volumes, % (unsure by up to 2 points)": 1.0, "rms move of the atoms from their sites, Å": 0.09, "shortest and typical distance from an atom of the first element to the nearest of the second, Å": {"Mg–Mg": [2.87, 3.07], "Mg–Cu": [2.57, 2.63], "Mg–Al": [2.81, 2.87], "Cu–Cu": [2.37, 2.4], "Cu–Al": [2.47, 2.52], "Al–Al": [2.67, 2.73]}}, "the first cell": {"vectors, Å": [[-12.12, -5.987, 4.766], [-6.153, 12.136, -4.794], [-3.047, -9.172, -12.192]], "atoms, Å": [["Mg", -5.18, -8.22, -9.72], ["Mg", -14.3, -5.19, -7.34], ["Mg", -11.29, -2.12, -9.76], ["Mg", -10.07, 5.12, -12.11], ["Mg", -13.17, -4.03, -4.92], ["Mg", -14.31, -0.89, -4.93], ["Mg", -10.04, -0.88, -7.36], ["Mg", -19.15, -2.07, -7.36], ["Mg", -11.17, -1.98, -4.94], ["Mg", -5.2, 2.07, -7.3], ["Mg", -19.17, 2.24, -4.89], ["Mg", -11.29, 3.99, -4.87], ["Mg", -8.25, 0.89, -2.44], ["Mg", -5.18, 3.95, -4.84], ["Mg", -17.35, -3.95, -12.21], ["Mg", -5.19, -2.16, -0.08], ["Mg", -14.35, -5.19, -12.24], ["Mg", -13.05, -9.97, -9.85], ["Mg", -7.05, 3.93, -2.4], ["Mg", -17.32, 4.0, -0.05], ["Mg", -8.25, -1.01, -14.55], ["Mg", -16.14, -0.88, -12.19], ["Mg", -11.14, -10.01, -7.37], ["Mg", -3.97, 0.92, 0.0], ["Mg", -4.01, -7.02, -12.2], ["Al", -17.29, -2.05, -9.74], ["Al", -16.33, -7.18, -7.36], ["Al", -16.14, -5.12, -9.8], ["Al", -17.14, -4.14, -7.39], ["Al", -14.1, 1.18, -12.08], ["Al", -13.26, -4.17, -9.79], ["Al", -13.19, -2.07, -12.18], ["Al", -14.23, -0.94, -9.76], ["Al", -10.13, -0.99, -12.19], ["Al", -10.27, 1.01, -14.54], ["Al", -11.21, 2.09, -12.11], ["Al", -13.08, -9.99, -4.99], ["Al", -13.23, -8.05, -7.37], ["Al", -14.19, -7.0, -4.91], ["Al", -10.02, -7.02, -7.31], ["Al", -10.12, -5.11, -9.75], ["Al", -11.19, -4.02, -7.34], ["Al", -8.17, 0.9, -12.11], ["Al", -7.1, -4.02, -9.75], ["Al", -7.1, -2.15, -12.13], ["Al", -8.19, -1.04, -9.73], ["Al", -8.13, -5.1, -7.29], ["Al", -13.13, 2.15, -9.67], ["Al", -6.97, -8.07, -7.27], ["Al", -8.1, -6.97, -4.88], ["Al", -5.17, -2.15, -9.68], ["Al", -4.05, -5.14, -9.73], ["Al", -5.1, -4.0, -7.31], ["Al", -11.12, -8.13, -4.91], ["Al", -16.21, -0.95, -7.36], ["Al", -16.15, 1.0, -9.71], ["Al", -17.3, 2.14, -7.35], ["Al", -14.31, 0.99, -7.35], ["Al", -13.14, -2.05, -7.36], ["Al", -11.21, 4.04, -9.67], ["Al", -10.11, 0.93, -9.73], ["Al", -11.23, 2.12, -7.34], ["Al", -14.02, -10.96, -2.57], ["Al", -7.02, 2.05, -9.75], ["Al", -8.2, 5.14, -9.71], ["Al", -10.04, -6.98, -2.54], ["Al", -10.08, -5.09, -4.91], ["Al", -11.19, -4.0, -2.49], ["Al", -8.02, 1.1, -7.37], ["Al", -7.04, -4.0, -4.88], ["Al", -7.07, -2.12, -7.33], ["Al", -8.19, -0.99, -4.9], ["Al", -17.26, -1.99, -4.92], ["Al", -4.06, -1.0, -7.33], ["Al", -16.13, -5.1, -4.92], ["Al", -5.11, -2.1, -4.9], ["Al", -10.15, 5.11, -7.31], ["Al", -3.98, -5.07, -4.89], ["Al", -5.11, -3.98, -2.5], ["Al", -14.24, -5.09, -2.45], ["Al", -13.1, -8.09, -2.54], ["Al", -2.06, -0.98, -4.86], ["Al", -10.97, -7.92, -0.07], ["Al", -16.2, -0.95, -2.52], ["Al", -16.3, 1.18, -4.89], ["Al", -17.31, 2.14, -2.48], ["Al", -8.13, -5.09, -2.52], ["Al", -13.33, 1.99, -4.89], ["Al", -13.16, 4.06, -7.3], ["Al", -14.24, 5.15, -4.87], ["Al", -14.31, 0.97, -2.49], ["Al", -13.13, -3.98, -0.1], ["Al", -13.13, -2.05, -2.47], ["Al", -14.28, -0.94, -0.06], ["Al", -10.28, -1.11, -2.41], ["Al", -10.13, 0.98, -4.88], ["Al", -11.21, 2.09, -2.44], ["Al", -8.24, 7.01, -7.29], ["Al", -7.2, 1.92, -4.88], ["Al", -7.22, 4.11, -7.28], ["Al", -8.24, 5.1, -4.84], ["Al", -11.24, -2.05, 0.0], ["Al", -16.17, 5.17, -2.45], ["Al", -10.06, -5.09, -0.05], ["Al", -11.19, -3.89, 2.32], ["Al", -7.23, -4.13, -0.07], ["Al", -7.08, -2.08, -2.47], ["Al", -8.17, -0.97, -0.07], ["Al", -4.0, -0.97, -2.5], ["Al", -4.0, 0.92, -4.88], ["Al", -5.02, 1.9, -2.49], ["Al", -2.08, 0.97, -2.46], ["Al", -7.26, 7.98, -4.83], ["Al", -7.09, 10.04, -7.26], ["Al", -1.93, -1.11, -0.04], ["Al", -14.28, 7.08, -2.41], ["Al", -13.34, 1.94, -0.06], ["Al", -13.14, 4.04, -2.46], ["Al", -10.07, 5.13, -2.44], ["Al", -10.16, 7.04, -4.86], ["Al", -11.24, 8.17, -2.44], ["Al", -10.14, 0.99, -0.04], ["Al", -14.25, -7.07, -9.81], ["Al", -8.17, 7.05, -2.35], ["Al", -7.03, 2.07, -0.04], ["Al", -11.29, -4.06, -12.16], ["Al", -4.13, 5.11, -2.39], ["Al", -16.22, 0.99, -0.09], ["Al", -10.97, -7.99, -9.73], ["Al", -10.1, -11.21, -9.85], ["Al", -8.19, -5.15, -12.14], ["Al", -7.2, -10.28, -9.85], ["Al", -8.15, -7.0, -9.75], ["Al", -17.35, -8.19, -9.78], ["Al", -13.14, -1.96, 2.36], ["Al", -5.17, -4.06, -12.16], ["Al", -14.07, -11.01, -7.36], ["Al", -19.18, -4.03, -9.76], ["Al", -19.4, -1.92, -12.22], ["Al", -14.23, -13.06, -4.97], ["Cu", -18.21, -6.08, -8.58], ["Cu", -6.13, -0.09, -10.92], ["Cu", -15.21, -3.0, -10.96], ["Cu", -15.2, -2.99, -8.57], ["Cu", -12.23, -0.03, -13.37], ["Cu", -12.17, 0.06, -10.96], ["Cu", -15.22, -9.08, -6.15], ["Cu", -15.16, -9.05, -3.76], ["Cu", -12.13, -6.1, -8.55], ["Cu", -12.07, -6.14, -6.14], ["Cu", -9.15, -3.08, -10.95], ["Cu", -9.1, -3.12, -8.52], ["Cu", -9.01, -9.02, -6.1], ["Cu", -15.22, 3.07, -8.5], ["Cu", -6.13, -6.01, -8.52], ["Cu", -6.05, -6.02, -6.09], ["Cu", -18.23, 0.08, -8.57], ["Cu", -18.2, 0.08, -6.13], ["Cu", -15.29, -2.99, -6.16], ["Cu", -15.22, -3.01, -3.71], ["Cu", -12.26, 0.09, -8.54], ["Cu", -12.21, 0.14, -6.13], ["Cu", -9.14, 2.94, -10.9], ["Cu", -9.15, 3.05, -8.52], ["Cu", -12.12, -6.09, -3.7], ["Cu", -12.12, -6.04, -1.3], ["Cu", -9.07, -3.08, -6.11], ["Cu", -9.09, -3.05, -3.68], ["Cu", -6.11, -0.07, -8.54], ["Cu", -6.12, -0.09, -6.1], ["Cu", -6.05, -6.02, -3.69], ["Cu", -12.22, 6.13, -6.08], ["Cu", -3.07, -3.0, -6.11], ["Cu", -3.05, -3.01, -3.67], ["Cu", -6.14, 6.05, -8.47], ["Cu", -6.18, 6.07, -6.07], ["Cu", -15.23, 3.12, -6.11], ["Cu", -15.2, 3.11, -3.67], ["Cu", -15.14, -3.0, -1.29], ["Cu", -3.03, 3.0, -3.63], ["Cu", -12.19, 0.1, -3.65], ["Cu", -12.23, 0.0, -1.25], ["Cu", -9.17, 3.02, -6.1], ["Cu", -9.18, 3.02, -3.67], ["Cu", -12.12, -5.99, 1.14], ["Cu", -12.12, -5.99, 3.53], ["Cu", -9.18, -3.05, -1.27], ["Cu", -9.13, -3.03, 1.15], ["Cu", -6.08, -0.07, -3.7], ["Cu", -6.11, -0.03, -1.26], ["Cu", -9.17, 9.08, -6.07], ["Cu", -9.17, 9.05, -3.61], ["Cu", -15.23, 3.01, -1.28], ["Cu", -18.21, -6.12, -11.0], ["Cu", -12.21, 6.14, -3.64], ["Cu", -12.14, 6.16, -1.25], ["Cu", -12.23, 0.07, 1.17], ["Cu", -15.25, -9.09, -8.59], ["Cu", -9.17, 3.03, -1.2], ["Cu", -12.14, -6.16, -10.98], ["Cu", -6.17, 6.09, -3.62], ["Cu", -9.19, -3.11, -13.34], ["Cu", -12.16, -12.15, -8.63], ["Cu", -12.17, -12.13, -6.15], ["Cu", -9.19, -9.15, -11.0], ["Cu", -8.98, -9.06, -8.56], ["Cu", -3.1, 3.11, -1.22], ["Cu", -6.14, -6.02, -10.95], ["Cu", -9.15, 2.94, -15.76], ["Cu", -9.13, 2.91, -13.35]]}, "run_times": ["relaxations with the learned potential PET-MAD, and not DFT, 4 runs (210 atoms): 31 to 44 s each on 4 vCPUs (AMD EPYC, Intel Xeon).", "PBEsol relaxation, in VASP, 4 runs (210 atoms): 405 to 4,406 s each on 32 vCPUs (AMD EPYC, Intel Xeon).", "r²SCAN single point with optical matrix elements, in VASP, 6 runs (210 atoms): 1,344 to 2,440 s each on 32 vCPUs (AMD EPYC, Intel Xeon).", "PBEsol single point with optical matrix elements, in VASP, 6 runs (210 atoms): 1,351 to 2,125 s each on 32 vCPUs (AMD EPYC, Intel Xeon).", "LDA single point with optical matrix elements, in VASP, 6 runs (210 atoms): 1,107 to 1,874 s each on 32 vCPUs (AMD EPYC, Intel Xeon)."]}